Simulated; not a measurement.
{"formula": "Cs2LiV3F12", "space_group": "R-3", "property": "refractive index and optical absorption", "method": {"name": "r²SCAN+U by independent particles, moved to HSE06's gap, without excitons, local fields, phonons or spin–orbit coupling", "program": "dft", "known_error": "We have no test on magnets, and in our tests on 54 other crystals with direct gaps over 1.2 eV, it missed the refractive index measured below the gap by 3% on average."}, "notes": ["In a magnet one shift for all transitions is crude, and those within an ion's own shell, which colour many such crystals, are missing.", "The onsets share the error of HSE06's gap. In our tests on 44 magnetic insulators of 3d metals, HSE06 missed the measured gap, mostly an edge of absorption, by 0.7 eV on average, and was usually too wide.", "The remaining notes are on the crystal's structure and ground state.", "In our tests on five chlorides and bromides, the gap in r²SCAN with a U was up to 1.5 eV too narrow. We have tested no fluoride, whose gap may be several eV too narrow.", "r²SCAN+U can choose the wrong magnetic order, or give one to a crystal that really has none.", "With a U, an order of the d orbitals can distort a crystal far more than it really does."], "caution": "Some of these results are doubtful; see the notes after them.", "values": {"refractive_index_at_long_wavelengths": 1.53, "electronic_permittivity": 2.33, "refractive_index_at_589_nm": 1.54, "refractive_index_at_589_nm_by_polarisation": {"across c": 1.53, "along c": 1.57}, "birefringence_at_long_wavelengths": 0.048, "birefringence_at_589_nm": 0.045, "abbe_number": 37, "onset_of_direct_absorption_at_1_per_μm_eV": 3.34, "onset_above_band_gap_eV": 0.03, "onset_of_direct_absorption_at_10_per_μm_eV": 3.42, "direct_absorption_at_589_nm_per_μm": 0, "efficiency_of_an_ideal_solar_cell_0.5_μm_thick_by_direct_absorption_percent": 1.3}, "structure": {"cell": {"a": 7.374, "c": 17.724}, "sites": [["Cs", "6c", 0, 0, 0.3696], ["Li", "3a", 0, 0, 0], ["V", "9d", 0.5, 0, 0.5], ["F", "18f", 0.0683, 0.5283, 0.603], ["F", "18f", 0.074, 0.5419, 0.8547]], "relaxed_in": "r²SCAN+U (U = 1 eV on V)", "starting_structure": "a calculated one from the Materials Project"}, "ground_state": {"method": "r²SCAN+U", "program": "dft", "energy_above_hull_meV_per_atom": 0, "magnetic_order": "ferromagnetic", "kind_of_order_is_decided_in_this_method": false}, "notes_on_the_results": {"notes": ["Every transition is moved up by 1.58 eV, which makes the least direct gap 3.32 eV, as in HSE06. That is also its band gap, to within 0.02 eV.", "The transition across r²SCAN+U's least direct gap, at Γ, is forbidden or nearly so: its Kane energy 2|p|²/m is under 0.01 eV. No transition at that point up to 3.0 eV higher has a mean Kane energy of 1 eV.", "Some polarisation reaches 1 per μm at 3.33 eV, but from 4.13 to 5.12 eV none does, and only at 6.66 eV do they all. By axis, it is first reached at 3.33 eV across c and 6.66 eV along c. In between, the strongest absorption falls back to 0.00 per μm, at 4.30 eV.", "Up to 10 eV, the mean ε₂, smoothed by 0.1 eV, has peaks of 0.43 at 3.4 eV, 0.22 at 5.4 eV and 0.91 at 7.0 eV.", "A weaker band lies below the main absorption, and the onset at 1 per μm may be either's.", "The remaining notes are on the crystal's structure and ground state.", "The crystal's structure is within 0.1 Å of space group R-3m.", "The crystal's relaxation began in space group R-3m with 18 atoms in the primitive cell, and didn't keep that symmetry.", "The magnetic order is undecided, since the lowest states are too close to rank with confidence."]}, "run_times": {"this_property": ["HSE06 single point with band energies (18 atoms, 3×3×3 k-mesh, bands at 3 k-points, spin-polarised): 83 s on 16 vCPUs (Intel Xeon).", "r²SCAN+U single point with independent-particle optics (18 atoms, 256 k-points, 148 bands, k·p interpolation between the k-points, spin-polarised): 44 s on 16 vCPUs (AMD EPYC).", "r²SCAN+U single point with independent-particle optics (18 atoms, 256 k-points, 1 k-point for the optics, 42 empty bands, spin-polarised): 55 s on 16 vCPUs (AMD EPYC).", "Together these used 49 vCPU-minutes."]}}